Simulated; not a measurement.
{"formula": "SrLa2Fe2O7", "space_group": "I4mm", "property": "a calculation that gave no result", "of": {"calculation": "a slab", "settings": {"faces": 3, "most_electrons": 3000, "hybrid_electrons": 1650, "states": true, "thickness": 12, "hybrid": true}, "face": "(2 1 5)", "cut": "2 of 2"}, "method": {"name": "a slab, for the crystal as relaxed in r²SCAN+U (U = 2.5 eV on Fe)", "program": "dft"}, "notes": ["The remaining notes are on the crystal's structure and ground state.", "In our tests on oxides, the gap in r²SCAN with a U missed measured ones by 0.5 eV on average, and was about as often too wide as too narrow.", "r²SCAN+U can choose the wrong magnetic order, or give one to a crystal that really has none."], "structure": {"cell": {"a": 3.905, "c": 20.406}, "sites": [["Sr", "2a", 0, 0, 0], ["La", "2a", 0, 0, 0.177], ["La", "2a", 0, 0, 0.3654], ["Fe", "2a", 0, 0, 0.5821], ["Fe", "2a", 0, 0, 0.7787], ["O", "2a", 0, 0, 0.4805], ["O", "2a", 0, 0, 0.683], ["O", "2a", 0, 0, 0.882], ["O", "4b", 0, 0.5, 0.0903], ["O", "4b", 0, 0.5, 0.2815]], "relaxed_in": "r²SCAN+U (U = 2.5 eV on Fe)", "starting_structure": "a calculated one from the Materials Project"}, "ground_state": {"method": "r²SCAN+U", "program": "dft", "energy_above_hull_meV_per_atom": 31, "magnetic_order": "antiferromagnetic"}, "notes_on_the_results": {"notes": ["The slab of (2 1 5) gave no values. A run needed more time or memory than it was given."]}, "run_times": {"this_calculation": ["The learned potential PET-OMat, first guess at the structure, which DFT may not use (24 atoms): 8 s on 4 vCPUs (Intel Xeon).", "The learned potential PET-OMat, screening and relaxations of candidate slabs, 10 runs: from 8 s (at most 96 atoms) to 9.6 min (at most 96 atoms, 9 faces) on 16 vCPUs, summing to 36 min.", "r²SCAN+U single point, 11 runs (spin-polarised, cell with vacuum): from 8.6 min (216 atoms, 8 k-points) to 2.2 h (192 atoms, 28 k-points) on 32 vCPUs (Intel Xeon), summing to 8.9 h.", "r²SCAN+U single point, 3 runs (24 atoms, spin-polarised): from 78 s (40 k-points) to 1.7 min (42 k-points) on 4 vCPUs (Intel Xeon), summing to 4.5 min.", "r²SCAN+U single point, 22 runs (spin-polarised): from 28 s (24 atoms, 66 k-points) to 28 min (192 atoms, 6 k-points, cell with vacuum) on 16 vCPUs (Intel Xeon), summing to 3.5 h.", "r²SCAN+U relaxation in a fixed cell, 5 runs (spin-polarised, cell with vacuum): from 5.7 min (72 atoms, 6 k-points, 8 steps) to 43 min (216 atoms, 3 k-points, 8 steps) on 16 vCPUs (Intel Xeon), summing to 96 min.", "r²SCAN+U relaxation in a fixed cell (216 atoms, 6 k-points, spin-polarised, cell with vacuum, 9 steps): 23 min on 32 vCPUs (Intel Xeon).", "r²SCAN+U single point with band energies, 2 runs (216 atoms, 8 k-points, bands at 11 k-points, spin-polarised, cell with vacuum): 25 to 33 min each on 32 vCPUs (Intel Xeon).", "r²SCAN+U single point with band energies (24 atoms, 20 k-points, bands at 1 k-point, spin-polarised): 40 s on 4 vCPUs (Intel Xeon).", "r²SCAN+U single point with band energies (120 atoms, 12 k-points, bands at 22 k-points, spin-polarised, cell with vacuum): 15 min on 16 vCPUs (Intel Xeon).", "HSE06 single point with band energies (24 atoms, 20 k-points, bands at 7 k-points, spin-polarised): 2.5 min on 16 vCPUs (Intel Xeon).", "HSE06 single point, 2 runs (144 atoms, 3 k-points, spin-polarised, cell with vacuum): 16 to 19 min each on 32 vCPUs (Intel Xeon).", "HSE06 single point (72 atoms, 6 k-points, spin-polarised, cell with vacuum): 18 min on 16 vCPUs (Intel Xeon).", "r²SCAN+U single point, out of memory (264 atoms, 20 k-points, spin-polarised, cell with vacuum): 16 s on 32 vCPUs (Intel Xeon).", "Together these used 449 vCPU-hours."]}}